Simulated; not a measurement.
{"formula": "ZrN", "space_group": "Fm-3m", "property": "the elastic constants, and the bulk, shear and Young's moduli", "method": {"name": "small strains, starting from the crystal as relaxed in revTPSS", "program": "VASP 6.6.1", "run_in": "revTPSS", "as_run": ["VASP strained the relaxed crystal, in revTPSS."], "in_general": "The cell is strained slightly along each independent direction, its atoms are relaxed, and the elastic constants are read from the stresses, in the ground state's own method and magnetic order. The moduli are Hill's means for a dense polycrystal at 0 K. They say how a perfect crystal gives at first, and nothing of when it yields or breaks. Our DFT code, VASP or ABINIT gives the forces and stresses, and our own scripts fit the constants to them. Outside our DFT code they also relax the atoms, and they correct VASP's stress for its cutoff."}, "notes": ["VASP strained the relaxed crystal, in revTPSS."], "structure": {"cell": {"a": 4.581}, "sites": [["Zr", "4a", 0, 0, 0], ["N", "4b", 0.5, 0.5, 0.5]], "relaxed_in": "revTPSS", "starting_structure": "a measured one from the Crystallography Open Database"}, "values": {"bulk_modulus_in_GPa": 262, "shear_modulus_in_GPa": 155, "Young's_modulus_in_GPa": 388}, "notes_on_the_results": {"notes": ["Elastic constants in GPa (atoms relaxed under strains of about 2%): C₁₁ = 573, C₁₂ = 106, C₄₄ = 117.", "A polycrystal, by Hill's mean: bulk modulus 262 GPa, shear modulus 155 GPa, Young's modulus 388 GPa, Poisson's ratio 0.25."]}, "run_times": {"this_calculation": ["The learned potential PET-OMat, finite-difference Hessian to precondition DFT's relaxation, 2 runs (2 atoms): 1 s each on 4 vCPUs (AMD EPYC).", "VASP, revTPSS relaxation in a fixed cell for the elastic constants, 2 runs (2 atoms, 25×25×25 k-mesh, 1 step): 2.5 to 3.6 min each on 16 vCPUs (AMD EPYC).", "Together these used 97 vCPU-minutes."]}}